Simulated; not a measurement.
{"formula": "Nb2Ni2Pt", "space_group": "P4/mbm", "property": "optical response and colour of a metal", "method": {"name": "r²SCAN", "program": "dft", "known_error": "In our tests on 21 metals, its reflectance near 633 nm missed the measured one by 4 percentage points in the median, but by 19 to 28 in copper, TiN and AuAl₂, and in an earlier test by 38 in VN."}, "notes": ["The spectrum is that of independent particles, without local fields or spin–orbit coupling. The free electrons' damping isn't calculated, but taken as 0.1 eV. The transitions between bands are smeared by 0.1 eV, and their lifetimes, which would smooth peaks and dips, are left out.", "A reflectance is a flat surface's at normal incidence, and the colour is that of its mirror reflection in daylight. They and ε are means over polarisations. The film is free-standing and has that mean ε, and the sunlight is AM1.5G. The sphere is far smaller than the wavelength, and a value for a range is a mean over photon energy. The dip is the lowest clear local minimum from 390 to 750 nm, and its place is only rough.", "The lowest plasmon is taken as the first energy at which ε₁ rises through zero with an ε₂ under 2, or under 5 if that zero is sharp. The strongest peak of energy loss can lie far higher. Over 8 eV ε₁ often grazes zero, so the plasmon can be many eV wide, and another zero could have counted. Its energy hasn't been tested against measurement."], "values": {"unscreened_plasma_energy_of_free_electrons_eV": 3.82, "least_unscreened_plasma_energy_over_polarisations_eV": 3.01, "polarisation_of_plasmon_and_onset": "along c", "lowest_plasmon_eV": 9.76, "interband_onset_eV": null, "reflectance_percent": {"450 nm": 59, "550 nm": 55, "633 nm": 51, "650 nm": 51}, "permittivity_at_633_nm": {"ε1": 12, "ε2": 22}, "dip_in_reflectance": {"wavelength_nm": 620, "reflectance_percent": 50}, "interband_ε2": {"0.5 eV": 44, "0.75 eV": 36, "1 eV": 34, "1.25 eV": 30, "1.5 eV": 24, "2 eV": 22, "3 eV": 29, "5 eV": 11}, "colour_CIELAB": {"L*": 79, "a*": -2, "b*": -4, "C*": 5}, "sunlight_absorbed_by_an_opaque_piece_percent": 43, "daylight_through_a_10_nm_film_percent": 15, "width_of_hyperbolic_range_eV": 0.0, "absorption_of_a_small_sphere_in_water_um2_per_um3": {"400 to 700 nm": 7.7, "700 to 1350 nm": 4.4}, "mean_interband_ε2_from_800_to_2500_nm": 33}, "structure": {"cell": {"a": 6.623, "c": 3.274}, "sites": [["Nb", "4g", 0.175, 0.675, 0], ["Ni", "4h", 0.3734, 0.8734, 0.5], ["Pt", "2b", 0, 0, 0.5]], "relaxed_in": "r²SCAN", "starting_structure": "a calculated one from the Alexandria database"}, "ground_state": {"method": "r²SCAN", "program": "dft", "energy_above_hull_meV_per_atom": 46, "magnetic_order": "none"}, "notes_on_the_results": {"notes": ["The free electrons' plasma energy is 3.82 eV (3.0 across c and 5.1 along c). The plasmon is given for light polarised along c, where the crystal conducts best. That polarisation's ε₁ first rises through zero at 1.58 eV, but with an ε₂ of 19 that is too damped to count as a plasmon. The lowest zero that is sharp, or has little loss, is the plasmon at 9.76 eV.", "Up to 8 eV, the mean ε₂ of the transitions between bands has a local peak of 32 at 2.5 eV. For light polarised along c, the ε₂ of the transitions between bands is already over 1 at 0.3 eV, the lowest energy that is looked at, so no onset is given. A clear window, in which it stays under 1 just above the plasmon, is looked for only where the plasmon lies under 5 eV.", "At 633 nm, depending on the polarisation, it reflects 52% across c and 47% along c, a contrast of 5 points.", "The absorption of a small sphere of it in water has no strong, clear peak between 0.5 and 5 eV, but rises to 46 μm² per μm³ by 5 eV. The sphere's plasmon needs ε₁ near −3.5 and a small ε₂.", "From 0.57 eV to 1.57 eV, ε₁ is negative for one polarisation and positive for another, and that is the widest of several such stretches. But to count as hyperbolic it has to be larger in size than ε₂ in both, and no such range is 0.05 eV wide. Within that stretch it comes nearest at 0.83 eV, where ε is 22 + 34i across c and −33 + 43i along c."]}, "run_times": {"this_property": ["r²SCAN single point with independent-particle optics (10 atoms, 400 k-points, 200-point k-mesh for the optics, 178 bands, k·p interpolation between the k-points): 1.9 min on 4 vCPUs (Intel Xeon)."]}}